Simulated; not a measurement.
{"formula": "Ba2ZnBiSb", "space_group": "P2_1/m", "property": "Bader charges", "method": {"name": "r²SCAN+rVV10, with Bader's analysis of the density", "program": "our DFT code", "known_error": "In our tests on over 100 crystals, our DFT code's and VASP's mean charges of an element differed by 0.01 e in the median, and by about 0.3 e at most, in perchlorates, where our DFT code's match a calculation with all the electrons."}, "notes": ["Sites are numbered by element in the order of the structure's list, and are given only where an element's atoms differ by 0.05 e or more.", "A Bader charge is not an oxidation state: in a salt it's usually smaller, and in an alloy it also counts how the atoms share the space.", "Our own script averages the atoms' charges, and gives any maximum of the density on a bond between two like atoms of a non-metal or metalloid to those atoms.", "The values leave out spin–orbit coupling.", "The remaining notes are on the crystal's structure and ground state.", "Without spin–orbit coupling, the gap in r²SCAN+rVV10 of a compound of Pb, Bi or Po can be far wider than the real one, as it is in PbTe and Bi₂Te₃."], "caution": "The crystal's structure or ground state is in some doubt; see the notes after the results.", "values": {"mean_charges_e": {"Ba": 1.28, "Zn": 0.08, "Bi": -1.13, "Sb": -1.52}, "charges_of_unlike_sites_e": {"Ba1": 1.25, "Ba2": 1.32}, "mean_basin_volumes_Å3": {"Ba": 30.9, "Zn": 18.9, "Bi": 48.4, "Sb": 54.1}}, "structure": {"cell": {"a": 7.284, "b": 5.01, "c": 10.053, "beta": 93.26}, "sites": [["Ba", "2e", 0.179, 0.25, 0.3644], ["Ba", "2e", 0.2552, 0.25, 0.9011], ["Zn", "2e", 0.5235, 0.25, 0.6392], ["Bi", "2e", 0.6884, 0.25, 0.3856], ["Sb", "2e", 0.7527, 0.25, 0.8615]], "relaxed_in": "r²SCAN+rVV10", "starting_structure": "a calculated one from the Alexandria database"}, "ground_state": {"method": "r²SCAN+rVV10", "program": "our DFT code", "energy_above_hull_meV_per_atom": 39, "magnetic_order": "none"}, "notes_on_the_results": {"notes": ["The remaining notes are on the crystal's structure and ground state.", "The crystal's relaxation moved far from the starting structure.", "Spin–orbit coupling takes the ground state's density of states at the Fermi level from 0.00 to 0.05 per eV per atom."]}, "run_times": {"this_property": ["Our DFT code, r²SCAN+rVV10 single point with Bader charges (10 atoms, 108 k-points): 28 s on 16 vCPUs (Intel Xeon)."]}}